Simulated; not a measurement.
{"material": "amorphous SiO₂/largely crystalline HfO₂ with an oxide layer of 50% Dy and 50% Po", "family": "dipole layers between amorphous silica and largely crystalline hafnia", "design": {"dopant": "Dy", "codopant": "Po", "share": 50}, "added_cations_1e14_per_cm2": {"Dy": 3.63, "Po": 3.63}, "method": "Learned potentials made this structure. NEP89 quenched the two films, and PET-MAD relaxed them, and then, with every mass set to 25 u, melted the middle of the stack at 5000 K, held it at 3200 K for 4.5 ps, cooled it to 1400 K in 9 ps and then to 100 K, and relaxed it. r²SCAN in our DFT code at 500 eV (PAW, Γ point, dipole correction) then relaxed it for up to 12 steps, towards 0.12 eV/Å. Atoms tagged 0 stayed where the potentials put them, and those tagged 2 moved as one body. The undoped stacks' and crystalline oxides' values were calculated beforehand in our DFT code, with the same PAW files. A threshold shift is the vacuum step of a blank, which is the same stack with a layer of HfO₂, less this stack's. The learned potential is poor for open 4f shells, so it melted Y in place of Dy, and only the DFT relaxation tells the two apart. There Dy is trivalent, with its 4f electrons held in the core, so their levels are left out of the gap.", "check_against_measurements": "This method missed its check: for six elements, differences between mean shifts were 0.32 V off, where 0.25 was allowed and predicting no change gives 0.44. That supports a large change's direction, and not its size. The other quantities are unchecked. Measured with Dy alone, in other stacks: about −0.25 V from a 1 nm cap, of which an unknown share reached the interface (Van Elshocht et al., Journal of Vacuum Science and Technology B 27, 209, 2009). No measured shift was compared for Po.", "limits": "There is no silicon channel, gate metal or fixed charge, and the layer was put at the interface by hand. The potentials have no explicit long-range electrostatics. PET-MAD's energies favour large dipoles more than r²SCAN's do, so it probably exaggerates differences between layers. The slab's free faces can set its gap. The melt's height is fixed by an assumed volume for each oxide, which the added thickness mostly repeats.", "note": "This is one small glass. Its step scatters from glass to glass by 0.6 to 1.2 V, depending on the layer, so only the mean of many is a prediction. A state's shares are as our DFT code divides it among the atoms, and another division would give other shares.", "caution": "Some of these results are doubtful; see the notes after them.", "zero_of_the_shifts": "The blank only adds HfO₂ to HfO₂, which should shift nothing, yet its vacuum step lies 0.26 ± 0.05 V from that of the stack with no layer, for an unknown cause. So the zero of these shifts is unsure by about that much, and those from the blank were mostly more negative than the measured ones.", "threshold_shift_of_all_cells_V": {"mean": -0.681, "standard_error": 0.073, "cells": 126, "mean_from_the_stack_with_no_layer": -0.402}, "r2SCAN": {"vacuum_step_hafnia_less_silica_eV": 0.111, "slab_gap_eV": 1.737, "highest_filled_state_shares": {"O": 0.95, "Si": 0.0, "Hf": 0.05, "Dy": 0.0, "Po": 0.0}, "lowest_empty_state_shares": {"O": 0.47, "Si": 0.04, "Hf": 0.0, "Dy": 0.0, "Po": 0.49}, "threshold_shift_V": -1.94, "largest_force_left_eV_per_angstrom": 0.135, "dopants": {"Dy": {"effective_coordination_number": 5.91, "oxygen_bond_angstrom": 2.286, "share_of_its_oxygens_on_Si": 0.24, "share_of_its_oxygens_on_Hf": 0.84}, "Po": {"effective_coordination_number": 3.74, "oxygen_bond_angstrom": 2.075, "share_of_its_oxygens_on_Si": 0.57, "share_of_its_oxygens_on_Hf": 0.36}}, "Si_O_Si_bridges": 39, "oxygens_on_one_Si": 18, "O_O_bonds": 0}, "structure_from_the_learned_potentials": {"cell_angstrom": [10.5, 10.5, 29.0], "elements": "O O Si O O Si O O O O Si Si O Si O O Si Si Si O Si O O O Si Si O O O O Si Si O O O O Si O O O O O Si O Si Si O Si O O O O Si O O O O O O O O Si O Si Si Si O O Si O O O O O Hf O O O O O O Hf Hf Hf Hf O Hf Hf O O O O O O O Hf O Hf O O O O O O Hf O Hf Hf O O Hf O Hf O O O O O Hf Hf Hf O O Hf O O O Hf O O O Hf Hf O O Hf O O O O Hf Hf O O Dy O O O O O O O O O Dy O Po Dy O Dy O O Po O Po Po", "tags": "1001110011011110011100101001010001101000000101000011000101100111111101012112212121111221111122222121122112221122212211111111222211122122121122221111111111111111111111", "positions_angstrom": [[6.54, 8.417, 19.312], [4.109, 6.675, 7.222], [1.584, 4.051, 7.746], [6.923, 10.392, 12.783], [3.993, 8.481, 12.195], [1.969, 3.428, 13.41], [2.352, 7.379, 5.469], [8.678, 5.124, 7.363], [3.062, 1.998, 9.946], [8.726, 3.345, 9.453], [1.629, 8.667, 6.19], [2.023, 7.304, 14.692], [9.05, 9.145, 11.895], [1.5, 8.945, 9.361], [1.138, 1.618, 16.121], [1.655, 8.47, 7.816], [7.398, 9.168, 8.279], [2.353, 8.301, 12.039], [9.242, 10.016, 10.525], [2.269, 3.775, 11.848], [3.836, 0.393, 6.048], [2.869, 3.189, 7.278], [3.469, 7.604, 15.402], [0.127, 3.354, 7.582], [5.136, 7.324, 12.042], [7.943, 5.652, 5.999], [7.91, 9.407, 5.179], [1.665, 5.976, 15.567], [6.96, 10.434, 7.359], [1.855, 7.867, 10.545], [5.672, 6.67, 7.642], [6.789, 10.482, 5.738], [5.194, 10.15, 5.498], [2.619, 10.065, 9.586], [5.125, 1.318, 14.656], [5.534, 3.272, 6.404], [7.681, 8.925, 12.767], [0.074, 8.82, 5.702], [6.182, 8.06, 8.338], [6.534, 6.389, 6.311], [7.602, 4.289, 5.126], [2.514, 9.981, 5.796], [3.943, 3.288, 6.048], [6.111, 10.002, 16.664], [9.007, 8.393, 5.905], [6.085, 0.993, 15.912], [3.984, 0.674, 7.653], [2.973, 6.073, 6.216], [8.116, 2.613, 7.029], [3.692, 1.853, 5.294], [9.188, 3.434, 12.059], [1.842, 4.272, 9.345], [9.042, 3.619, 7.877], [3.614, 4.779, 5.394], [7.008, 1.477, 5.093], [4.791, 6.656, 10.61], [8.846, 6.849, 5.352], [2.001, 1.823, 13.587], [6.949, 2.238, 11.18], [8.65, 8.45, 7.503], [5.913, 5.393, 8.61], [3.705, 0.678, 9.246], [0.021, 9.534, 9.672], [8.557, 2.56, 10.872], [2.863, 3.55, 10.359], [5.517, 5.256, 10.191], [9.36, 5.907, 15.362], [4.386, 4.096, 10.343], [7.038, 2.917, 5.863], [7.875, 9.695, 9.706], [1.665, 5.462, 6.968], [7.996, 8.454, 14.242], [0.496, 6.062, 23.9], [2.914, 10.352, 15.324], [3.367, 4.335, 19.283], [8.136, 7.804, 21.891], [5.415, 0.808, 22.086], [3.433, 6.069, 17.989], [8.18, 2.552, 23.846], [4.04, 9.856, 20.246], [0.49, 2.563, 23.905], [3.824, 5.414, 16.132], [5.45, 10.024, 18.776], [1.26, 0.071, 14.294], [2.902, 9.053, 16.837], [0.488, 9.565, 23.907], [6.888, 4.303, 23.473], [8.438, 7.591, 19.552], [7.642, 4.522, 14.089], [3.257, 3.773, 17.232], [5.5, 4.316, 15.378], [4.308, 2.48, 20.031], [8.136, 4.301, 21.888], [8.18, 9.549, 23.852], [5.415, 4.308, 22.083], [1.638, 7.814, 23.478], [0.165, 0.81, 22.089], [2.66, 1.07, 19.736], [2.886, 7.82, 21.891], [1.767, 2.973, 19.463], [1.725, 5.55, 19.858], [8.136, 0.8, 21.893], [5.415, 7.811, 22.085], [9.578, 2.628, 20.193], [5.48, 6.642, 18.614], [0.163, 7.813, 22.091], [4.3, 2.559, 22.372], [6.886, 7.804, 23.476], [9.298, 0.624, 17.526], [4.276, 8.38, 18.133], [1.636, 0.813, 23.481], [8.185, 6.048, 23.846], [9.551, 2.558, 22.375], [9.59, 6.085, 20.269], [5.739, 2.556, 23.9], [2.931, 9.565, 23.851], [5.443, 4.49, 18.736], [0.505, 3.989, 13.925], [6.371, 2.735, 18.71], [0.151, 4.37, 19.678], [0.125, 6.661, 16.836], [7.445, 6.133, 18.561], [3.17, 3.983, 14.371], [9.422, 0.722, 19.53], [2.887, 4.311, 21.887], [2.936, 6.063, 23.841], [2.934, 2.566, 23.849], [9.553, 6.057, 22.374], [6.962, 0.849, 19.262], [9.826, 0.302, 14.858], [9.15, 7.936, 17.561], [9.549, 9.56, 22.378], [6.885, 0.803, 23.478], [9.268, 9.378, 20.215], [5.743, 6.057, 23.897], [4.303, 6.06, 22.369], [1.459, 8.041, 17.797], [0.165, 4.308, 22.089], [10.343, 5.022, 17.826], [4.281, 6.182, 20.276], [1.641, 4.311, 23.476], [4.299, 9.56, 22.376], [5.738, 9.556, 23.904], [2.886, 0.817, 21.894], [2.562, 7.527, 19.693], [4.992, 6.234, 13.284], [6.624, 4.983, 11.336], [7.854, 3.305, 17.597], [0.874, 0.351, 19.466], [6.624, 7.943, 12.017], [1.985, 7.071, 13.086], [1.003, 8.482, 15.184], [5.451, 1.924, 17.132], [9.318, 1.112, 10.799], [7.421, 5.159, 16.49], [7.622, 1.172, 15.51], [5.687, 4.289, 13.319], [3.31, 2.046, 15.932], [5.611, 6.402, 16.63], [8.32, 9.466, 16.078], [3.415, 0.354, 17.935], [1.646, 9.632, 12.573], [9.441, 5.161, 13.286], [5.103, 0.337, 10.053], [9.632, 2.016, 16.057], [5.519, 1.033, 11.965]]}, "structure_after_r2SCAN": {"cell_angstrom": [10.5, 10.5, 29.0], "elements": "O O Si O O Si O O O O Si Si O Si O O Si Si Si O Si O O O Si Si O O O O Si Si O O O O Si O O O O O Si O Si Si O Si O O O O Si O O O O O O O O Si O Si Si Si O O Si O O O O O Hf O O O O O O Hf Hf Hf Hf O Hf Hf O O O O O O O Hf O Hf O O O O O O Hf O Hf Hf O O Hf O Hf O O O O O Hf Hf Hf O O Hf O O O Hf O O O Hf Hf O O Hf O O O O Hf Hf O O Dy O O O O O O O O O Dy O Po Dy O Dy O O Po O Po Po", "tags": "1001110011011110011100101001010001101000000101000011000101100111111101012112212121111221111122222121122112221122212211111111222211122122121122221111111111111111111111", "positions_angstrom": [[6.842, 8.658, 18.947], [4.109, 6.675, 7.222], [1.584, 4.051, 7.746], [6.913, 10.316, 12.653], [4.08, 8.486, 12.1], [2.121, 3.506, 13.287], [2.352, 7.379, 5.469], [8.678, 5.124, 7.363], [3.035, 2.026, 9.909], [8.702, 3.334, 9.434], [1.629, 8.667, 6.19], [2.21, 7.412, 14.518], [9.096, 9.12, 11.81], [1.515, 8.98, 9.334], [1.344, 1.715, 15.823], [1.655, 8.47, 7.816], [7.398, 9.168, 8.279], [2.445, 8.324, 11.901], [9.265, 10.038, 10.482], [2.317, 3.971, 11.751], [3.836, 0.393, 6.048], [2.869, 3.189, 7.278], [3.678, 7.744, 15.136], [0.127, 3.354, 7.582], [5.192, 7.293, 12.003], [7.943, 5.652, 5.999], [7.91, 9.407, 5.179], [1.897, 6.084, 15.393], [6.96, 10.434, 7.359], [1.893, 7.85, 10.444], [5.672, 6.67, 7.642], [6.789, 10.482, 5.738], [5.194, 10.15, 5.498], [2.636, 10.088, 9.576], [5.351, 1.522, 14.372], [5.534, 3.272, 6.404], [7.72, 8.882, 12.666], [0.074, 8.82, 5.702], [6.182, 8.06, 8.338], [6.534, 6.389, 6.311], [7.602, 4.289, 5.126], [2.514, 9.981, 5.796], [3.943, 3.288, 6.048], [6.38, 10.168, 16.324], [9.007, 8.393, 5.905], [6.338, 1.166, 15.623], [3.984, 0.674, 7.653], [2.973, 6.073, 6.216], [8.116, 2.613, 7.029], [3.692, 1.853, 5.294], [9.372, 3.497, 11.971], [1.896, 4.33, 9.31], [9.042, 3.619, 7.877], [3.614, 4.779, 5.394], [7.008, 1.477, 5.093], [4.781, 6.584, 10.608], [8.846, 6.849, 5.352], [2.175, 1.897, 13.272], [7.038, 2.297, 11.361], [8.65, 8.45, 7.503], [5.913, 5.393, 8.61], [3.723, 0.703, 9.251], [0.039, 9.574, 9.615], [8.618, 2.593, 10.888], [2.918, 3.588, 10.312], [5.567, 5.224, 10.18], [9.622, 6.069, 15.116], [4.487, 4.012, 10.326], [7.038, 2.917, 5.863], [7.882, 9.726, 9.684], [1.665, 5.462, 6.968], [8.091, 8.439, 14.132], [0.85, 6.276, 23.571], [3.164, 10.485, 15.024], [3.68, 4.541, 19.012], [8.491, 8.018, 21.562], [5.77, 1.022, 21.757], [3.741, 6.272, 17.69], [8.535, 2.766, 23.517], [4.342, 10.061, 19.914], [0.845, 2.777, 23.576], [4.105, 5.573, 15.878], [5.72, 10.244, 18.458], [1.454, 0.196, 14.078], [3.129, 9.225, 16.569], [0.843, 9.779, 23.577], [7.243, 4.517, 23.144], [8.716, 7.804, 19.311], [7.886, 4.652, 13.928], [3.494, 3.943, 17.002], [5.76, 4.363, 15.266], [4.655, 2.676, 19.685], [8.491, 4.515, 21.559], [8.535, 9.763, 23.522], [5.77, 4.522, 21.754], [1.993, 8.028, 23.148], [0.52, 1.024, 21.76], [2.906, 1.273, 19.45], [3.24, 8.034, 21.561], [2.084, 3.178, 19.24], [2.03, 5.756, 19.502], [8.49, 1.014, 21.564], [5.77, 8.025, 21.756], [9.878, 2.833, 19.871], [5.774, 6.876, 18.274], [0.518, 8.027, 21.761], [4.655, 2.773, 22.043], [7.241, 8.018, 23.147], [9.511, 0.787, 17.247], [4.545, 8.594, 17.81], [1.991, 1.027, 23.151], [8.54, 6.262, 23.517], [9.906, 2.772, 22.046], [9.929, 6.315, 19.935], [6.094, 2.77, 23.571], [3.286, 9.779, 23.522], [5.745, 4.702, 18.339], [0.657, 4.028, 13.866], [6.603, 2.919, 18.421], [0.455, 4.555, 19.401], [0.377, 6.798, 16.658], [7.727, 6.337, 18.305], [3.36, 4.013, 14.214], [9.633, 0.933, 19.256], [3.241, 4.525, 21.558], [3.291, 6.277, 23.512], [3.288, 2.78, 23.52], [9.908, 6.271, 22.045], [7.261, 1.039, 18.954], [10.007, 0.392, 14.601], [9.42, 8.097, 17.282], [9.904, 9.774, 22.048], [7.24, 1.017, 23.148], [9.59, 9.572, 19.891], [6.097, 6.271, 23.568], [4.658, 6.274, 22.04], [1.721, 8.188, 17.551], [0.52, 4.522, 21.76], [10.55, 5.102, 17.535], [4.614, 6.389, 19.948], [1.996, 4.525, 23.146], [4.654, 9.774, 22.047], [6.093, 9.77, 23.575], [3.241, 1.031, 21.565], [2.88, 7.718, 19.41], [5.097, 6.2, 13.245], [6.744, 5.01, 11.247], [8.104, 3.422, 17.28], [1.124, 0.606, 19.135], [6.696, 7.868, 11.922], [2.053, 7.102, 12.934], [1.218, 8.617, 14.996], [5.683, 2.019, 16.878], [9.334, 1.125, 10.781], [7.696, 5.331, 16.288], [7.844, 1.397, 15.166], [5.93, 4.303, 13.246], [3.518, 2.163, 15.785], [5.9, 6.611, 16.298], [8.562, 9.603, 15.85], [3.621, 0.548, 17.619], [1.765, 9.687, 12.374], [9.687, 5.247, 13.153], [5.118, 0.4, 10.046], [9.826, 2.135, 15.776], [5.562, 1.052, 11.973]]}, "notes_on_the_results": {"known_limit": "Where our DFT code holds a lanthanide's 4f shell in the core, it uses pslibrary's PAW files with an added f projector. That projector was set by agreement with VASP, so a repeat in VASP isn't wholly independent. "}, "run_times": ["melt and quench of 2 cells with the learned potential PET-MAD, 64 runs (166 atoms): 2,064 to 7,037 s each on 4 vCPUs (AMD EPYC, Intel Xeon).", "r²SCAN relaxation in our DFT code, 128 runs (166 atoms): 518 to 2,985 s each on 16 vCPUs (AMD EPYC, Intel Xeon).", "HSE06 single point in our DFT code, 4 runs (166 atoms): 875 to 1,582 s each on 16 vCPUs (AMD EPYC, Intel Xeon)."]}